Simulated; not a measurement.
{"formula": "La8As3NSe4", "space_group": "R-3m", "property": "electric field gradients and quadrupole couplings", "method": {"name": "r²SCAN+rVV10", "program": "dft", "known_error": "In our tests on 74 crystals, 83 quadrupole couplings of various elements lay typically 10% from the measured ones, and within 25% four times in five, though small ones can be far off."}, "notes": ["The gradients are for atoms at rest. Vzz is the tensor's principal value of largest size. A coupling is the size of eQVzz/h, for the isotope's tabulated quadrupole moment Q (Stone, IAEA, INDC(NDS)-0833, 2021). A site's number counts its element's sites in the structure's order."], "caution": "Some of these results are doubtful; see the notes after them.", "values": {"sites": {"La1": {"Vzz_1e21_V_per_m2": 0.2, "asymmetry": 0.0, "isotope": "139La", "quadrupole_coupling_size_MHz": 0.983, "highest_NQR_line_MHz": 0.211}, "La2": {"Vzz_1e21_V_per_m2": 3.88, "asymmetry": 0.03, "isotope": "139La", "quadrupole_coupling_size_MHz": 19.3, "highest_NQR_line_MHz": 4.14}, "As": {"Vzz_1e21_V_per_m2": -0.89, "asymmetry": 0.91, "Vzz_axis": "at 40° to its shortest bond (to La)", "isotope": "75As", "quadrupole_coupling_size_MHz": 6.67, "highest_NQR_line_MHz": 3.77}, "N": {"Vzz_1e21_V_per_m2": 0.26, "asymmetry": 0.0, "isotope": "14N", "quadrupole_coupling_size_MHz": 0.126, "highest_NQR_line_MHz": 0.095}, "Se1": {"Vzz_1e21_V_per_m2": -1.07, "asymmetry": 0.0}, "Se2": {"Vzz_1e21_V_per_m2": 1.85, "asymmetry": 0.03}}}, "structure": {"cell": {"a": 8.486, "c": 21.089}, "sites": [["La", "6c", 0, 0, 0.2476], ["La", "18h", 0.1557, 0.8443, 0.5753], ["As", "9d", 0.5, 0, 0.5], ["N", "3b", 0, 0, 0.5], ["Se", "3a", 0, 0, 0], ["Se", "9e", 0.5, 0, 0]], "relaxed_in": "r²SCAN+rVV10", "starting_structure": "a calculated one from the Alexandria database"}, "ground_state": {"method": "r²SCAN+rVV10", "program": "dft", "energy_above_hull_meV_per_atom": 60, "magnetic_order": "none"}, "notes_on_the_results": {"notes": ["By Löwdin's projections, As's p orbital along the axis of Vzz holds 1.31 electrons, and the two across it 1.30 each on average. These counts move charge from anions to cations, so they compare only between sites with like neighbours, and to about 0.03 electron. In our tests an imbalance of under 0.2 electron followed the gradient poorly.", "At La1, La2, N, Se1 and Se2, a coarser mesh of k-points may change the gradient by up to a quarter, or by 0.04 × 10²¹ V/m² where it is small.", "Where the asymmetry is near 1, Vzz's sign and axis say little."]}, "run_times": {"this_property": ["r²SCAN+rVV10 single point with electric field gradients, 2 runs (16 atoms): 22 s (6×6×6 k-mesh) and 30 s (432 k-points) on 16 vCPUs (Intel Xeon).", "r²SCAN+rVV10 single point (16 atoms, 8×8×8 k-mesh): 77 s on 16 vCPUs (Intel Xeon).", "Together these used 34 vCPU-minutes."]}}